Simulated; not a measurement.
{"formula": "Ba3NbO6", "space_group": "P1", "property": "surface energy and band edges", "of": {"face": "(0 1 1)", "terminations": ["half a plane of O, with O at 1.15 Å and Ba at 1.25 Å beneath it as cut", "half a plane of O, with Ba at 0.76 Å beneath it as cut"]}, "method": {"name": "r²SCAN on a slab", "program": "dft"}, "notes": ["Those differ slightly, which adds to the error of any difference between the runs, and can by itself fail a check.", "The cut leaves half of one plane on each side, and a face that ends in a whole plane can have very different values.", "The cut breaks 14.1 Ba–O (2.64 to 3.07 Å) and 3.8 Nb–O (2.06 to 2.15 Å) bonds per nm², for the two new faces together.", "The slab's two sides differ, so its energy and stress are their means, and any pair of numbers is in the order of the terminations.", "The slab is bare and stoichiometric. A learned potential (PET-OMat) chose its cut and starting positions, from which r²SCAN relaxed it, with its middle held.", "The remaining notes are on the crystal's structure and ground state.", "Where the moments lie on non-metals, the gap in r²SCAN can be far narrower than a hybrid functional's.", "r²SCAN can choose the wrong magnetic order, or give one to a crystal that really has none."], "caution": "The crystal's structure or ground state is in some doubt; see the notes after the results.", "structure": {"cell": {"a": 6.105, "b": 6.125, "c": 6.422, "alpha": 61.35, "beta": 61.5, "gamma": 61.22}, "sites": [["Ba", "1a", 0, 0, 0], ["Ba", "1a", 0.2155, 0.2688, 0.2811], ["Ba", "1a", 0.4578, 0.5027, 0.5597], ["Nb", "1a", 0.7297, 0.7628, 0.754], ["O", "1a", 0.4335, 0.9141, 0.6162], ["O", "1a", 0.4518, 0.6162, 0.1041], ["O", "1a", 0.5121, 0.0171, 0.9593], ["O", "1a", 0.8624, 0.4571, 0.6536], ["O", "1a", 0.9048, -0.0029, 0.4729], ["O", "1a", 0.9976, 0.594, 0.9234]], "relaxed_in": "r²SCAN", "starting_structure": "a calculated one from the Alexandria database", "slab": {"atoms": 100, "thickness_A": 22.4, "surface_cell": {"a": 6.41, "b": 12.21, "gamma": 89.0}}}, "values": {"mean_surface_energy_J_per_m2": null, "ionisation_energy_eV": null, "electron_affinity_eV": null}, "ground_state": {"method": "r²SCAN", "program": "dft", "energy_above_hull_meV_per_atom": 93, "magnetic_order": "ferromagnetic", "kind_of_order_is_decided_in_this_method": false}, "notes_on_the_results": {"notes": ["The slab, or the cell that it's set against, may not have kept the crystal's state of spins and orbitals, since the slab has under a quarter of that cell's gap. More than 3.5 Å below the face, neighbouring atoms move 0.7 Å against each other as the slab relaxes, so it may no longer be a piece of this crystal. So its figures are unreliable, and none is given as a value.", "The remaining notes are on the crystal's structure and ground state.", "The magnetic order is undecided, since the lowest states are too close to rank with confidence.", "The gap depends on the order: in r²SCAN and on the same k-points, another state, with opposed spins and no net moment, has a gap that is 0.05 eV wider."], "on_the_method": {"known_error": "None applies, since it gives no value."}}, "run_times": {"this_property": ["The learned potential PET-OMat, first guess at the structure, which DFT may not use (10 atoms): 11 s on 4 vCPUs (AMD EPYC).", "The learned potential PET-OMat, screening and relaxations of candidate slabs, 6 runs (at most 96 atoms): from 81 s (1 face) to 4.4 min (12 faces) on 16 vCPUs, summing to 13 min.", "r²SCAN single point, 35 runs (spin-polarised): from 9 s (20 atoms, 40 k-points) to 19 min (80 atoms, 54 k-points, cell with vacuum) on 16 vCPUs, summing to 2.4 h.", "r²SCAN single point, 3 runs (spin-polarised, cell with vacuum): from 13 min (100 atoms, 45 k-points) to 19 min (120 atoms, 35 k-points) on 32 vCPUs (AMD EPYC), summing to 47 min.", "r²SCAN single point, 3 runs (10 atoms, 80 k-points, spin-polarised): 24 to 27 s each on 4 vCPUs (AMD EPYC), summing to 75 s.", "r²SCAN relaxation in a fixed cell, 7 runs (spin-polarised, cell with vacuum): from 65 s (40 atoms, 6 k-points, 8 steps) to 21 min (100 atoms, 8 k-points, 25 steps) on 16 vCPUs (AMD EPYC), summing to 59 min.", "r²SCAN single point, 2 runs (spin-polarised): 4 s (20 atoms, 120 k-points) and 6 s (10 atoms, 1,323 k-points) on one H100 GPU.", "r²SCAN single point with band energies, 3 runs (spin-polarised, cell with vacuum): from 10 min (120 atoms, 12 k-points, bands at 17 k-points) to 12 min (60 atoms, 63 k-points, bands at 20 k-points) on 16 vCPUs (AMD EPYC), summing to 34 min.", "r²SCAN single point with band energies (10 atoms, 48 k-points, bands at 1 k-point, spin-polarised): 22 s on 4 vCPUs (AMD EPYC).", "HSE06 single point with band energies (10 atoms, 48 k-points, bands at 7 k-points, spin-polarised): 3.0 min on 16 vCPUs (AMD EPYC).", "HSE06 single point (40 atoms, 12 k-points, spin-polarised, cell with vacuum): 5.9 min on 16 vCPUs (AMD EPYC).", "r²SCAN single point, 2 runs (40 atoms, spin-polarised, cell with vacuum): 2.9 min (16 k-points) and 14 min (81 k-points) on 16 vCPUs (AMD EPYC).", "Together these used 99 vCPU-hours and 10 s of an H100.", "These runs were for 10 cuts of its faces together."]}}